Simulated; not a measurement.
{"formula": "CuScZrS4", "space_group": "Imma", "property": "band gap", "method": {"name": "HSE06, without phonons or spin–orbit coupling, but for the values that name the coupling", "program": "dft", "known_error": "In our tests on nine compounds of Cu with an early transition metal, HSE06 was usually too wide, by 0.3 eV on average, and in two such oxides of Ag it was within 0.25."}, "notes": ["The change that spin–orbit coupling makes to the gap is from HSE06 made self-consistent with it."], "structure": {"cell": {"a": 7.382, "b": 7.361, "c": 10.425}, "sites": [["Cu", "4e", 0, 0.25, 0.6205], ["Sc", "4a", 0, 0, 0], ["Zr", "4c", 0.25, 0.25, 0.25], ["S", "8h", 0, 0.0054, 0.2487], ["S", "8i", 0.2434, 0.25, 0.0048]], "relaxed_in": "r²SCAN", "starting_structure": "a calculated one from the Alexandria database"}, "values": {"band_gap_eV": 0.75, "gap_type": "direct", "valence_top_at": "Γ", "conduction_bottom_at": "Γ", "least_direct_gap_eV": 0.75, "band_gap_with_spin_orbit_eV": 0.75, "least_direct_gap_with_spin_orbit_eV": 0.75}, "ground_state": {"method": "r²SCAN", "program": "dft", "energy_above_hull_meV_per_atom": 0, "band_gap_eV": 0.08, "magnetic_order": "none"}, "run_times": {"this_property": ["HSE06 single point, 6 runs (14 atoms): from 30 s (3×3×3 k-mesh) to 82 s (48 k-points) on 16 vCPUs, summing to 6.2 min.", "HSE06 single point with band energies, 3 runs (14 atoms, bands at 4 k-points): from 66 s (3×3×3 k-mesh) to 3.5 min (4×4×4 k-mesh) on 16 vCPUs (Intel Xeon), summing to 6.8 min.", "r²SCAN+SOC single point with band energies (14 atoms, 5×5×5 k-mesh, with a search for the band edges): 2.4 min on 16 vCPUs (Intel Xeon).", "HSE06+SOC single point (14 atoms, 48 k-points): 12 min on 16 vCPUs (Intel Xeon).", "HSE06+SOC single point with band energies (14 atoms, 48 k-points, bands at 4 k-points): 9.0 min on 32 vCPUs (AMD EPYC).", "Together these used 12 vCPU-hours."]}}